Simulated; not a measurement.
{"formula": "Na2USiO6", "space_group": "P4_2/m", "property": "refractive index and optical absorption", "method": {"name": "r²SCAN by independent particles, moved to HSE06's gap, without excitons, local fields, phonons or spin–orbit coupling", "program": "dft", "known_error": "In our tests on 54 crystals with direct gaps over 1.2 eV, it missed the refractive index measured below the gap by 3% on average, while Abbe numbers were about a quarter too high, and absorption near the edge was often only half the measured."}, "notes": ["With an empty 5f shell, the real absorption can begin far under HSE06's gap. UO₃'s begins about 1 eV under it (Wei et al., Chem. Sci. 16, 6744, 2025), and uranyl salts absorb from 2.5 eV (Skrodzki et al., Sci. Rep. 8, 11629, 2018), though our HSE06 gives UO₂F₂ a gap of 5.0 eV. If p, d or f levels of uranium form a band edge, spin–orbit coupling mixes them, which can brighten a weak or forbidden transition, though not one that parity forbids. r²SCAN misplaces the f levels of uranium, so the transitions from or to them are unreliable.", "The onsets share the error of HSE06's gap.", "Coordinates of k are in the reciprocal axes of the conventional cell.", "The remaining notes are on the crystal's structure and ground state.", "Where empty 5f levels set the gap, that in r²SCAN can be far narrower than a hybrid functional's, and we haven't tested it against measurement.", "With spin–orbit coupling a gap in r²SCAN is usually too narrow, so it needn't be nearer the real one than the gap without."], "caution": "Some of these results are doubtful; see the notes after them.", "values": {"refractive_index_at_long_wavelengths": 1.76, "electronic_permittivity": 3.11, "refractive_index_at_589_nm": 1.79, "refractive_index_at_589_nm_by_polarisation": {"across c": 1.82, "along c": 1.75}, "birefringence_at_long_wavelengths": 0.066, "birefringence_at_589_nm": 0.063, "abbe_number": 34, "onset_of_direct_absorption_at_1_per_μm_eV": 4.26, "onset_above_band_gap_eV": 0.08, "onset_of_direct_absorption_at_10_per_μm_eV": 5.01, "direct_absorption_at_589_nm_per_μm": 0, "efficiency_of_an_ideal_solar_cell_0.5_μm_thick_by_direct_absorption_percent": 0.0}, "structure": {"cell": {"a": 5.335, "c": 9.427}, "sites": [["Na", "2c", 0, 0.5, 0], ["Na", "2e", 0, 0, 0.25], ["U", "2d", 0, 0.5, 0.5], ["Si", "2f", 0.5, 0.5, 0.25], ["O", "4j", 0.1927, 0.1516, 0], ["O", "8k", 0.2828, 0.3546, 0.3424]], "relaxed_in": "r²SCAN", "starting_structure": "a guess, made by putting other elements into another crystal's structure, and relaxing or resizing it with learned potentials"}, "ground_state": {"method": "r²SCAN", "program": "dft", "energy_above_hull_meV_per_atom": 0, "magnetic_order": "none"}, "notes_on_the_results": {"notes": ["Every transition is moved up by 1.72 eV, which makes the least direct gap 4.23 eV, as in HSE06. The band gap in HSE06 is 4.18 eV, and without phonons nothing is absorbed between the two.", "The transition across r²SCAN's least direct gap, at a point near k = (0.21, 0.08, 0.5), is weak: its Kane energy 2|p|²/m is 0.01 eV, as a mean over polarisations (0.01 across c and 0.02 along c). That is summed over the 2 transitions within about 0.03 eV of the lowest. No transition at that point up to 3.0 eV higher has a mean Kane energy of 1 eV.", "The polarisations' onsets lie close together: their spread, from where one reaches 1 per μm to where all do, is 0.08 eV.", "Up to 11 eV, the mean ε₂, smoothed by 0.1 eV, has peaks of 2.5 at 5.5 eV, 1.8 at 7.8 eV and 2.3 at 9.4 eV.", "Spin–orbit coupling, which is left out, narrows the least direct gap by 0.21 eV, and may move the onsets by as much.", "A uranyl group also absorbs light from about 2.5 eV (Skrodzki et al., 2018, Sci. Rep. 8, 11629), by an excitation within the group, which a band gap leaves out."]}, "run_times": {"this_property": ["HSE06 single point with band energies (20 atoms, 54 k-points, bands at 6 k-points): 2.6 min on 16 vCPUs (Intel Xeon).", "r²SCAN single point with independent-particle optics (20 atoms, 64 k-points, 155 bands, k·p interpolation between the k-points): 2.0 min on 4 vCPUs (Intel Xeon).", "r²SCAN single point with independent-particle optics (20 atoms, 64 k-points, 1 k-point for the optics, 56 empty bands): 36 s on 4 vCPUs (Intel Xeon).", "Together these used 52 vCPU-minutes."]}}